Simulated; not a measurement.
{"material": "amorphous Nb₀.₆Hf₀.₄O₂.₃ on InGaAs₂", "family": "amorphous insulators on silicon, germanium and other cubic channels", "design": {"channel": "InGaAs2", "host": "Nb", "guest": "Hf", "share": 0.4, "nitrogen": 0}, "what": "one periodic stack of amorphous Nb₀.₆Hf₀.₄O₂.₃ and InGaAs₂(001), with two interfaces", "formula": "Ga24Hf16In24Nb24As40O104", "method": "A stack is periodic, with two abrupt interfaces on InGaAs₂(001), and has no native oxide, interlayer, hydrogen or fixed charge. Both of the channel's faces end in Ga and In. The insulator has just enough extra anions to take the electrons of the faces' cut bonds. The channel is an unstrained, ordered cell of eight atoms, and not a random alloy. The insulator was melted and quenched between the faces by the learned potential PET-MAD, with every mass set to 25 u, under restraints that keep the channel whole, its back bonds free of anions, the anions apart and the film unpolarised. Then r²SCAN relaxed it for up to about eight steps at one k-point, with the channel's inner planes held, and lined up the two sides by the potentials at their atoms. The insulator's edges are medians over 6 cells of the glass alone, which PET-MAD quenched and r²SCAN relaxed. They are from PBE0 with 1/ε∞ of exact exchange, in one snapshot of PET-MAD's zero-point and 300 K vibrations. The channel's edges are HSE06's at r²SCAN's lattice, with the valence edge raised as spin–orbit coupling raises r²SCAN's. The code is our DFT code, but for the channel's lattice and spin–orbit shift and the glass's ε∞, which are VASP's.", "check_against_measurements": {"summary": "This method failed its check, against internal photoemission from one group on 12 channels and photoemission from seven groups on silicon. Between channels, a change in the insulator's conduction edge over the channel's valence edge was 0.68 eV off (root mean square), where 0.5 was allowed and predicting no change gives 0.70. A change of insulator was 0.69 eV off for electrons, against 0.64, and 0.87 for holes, against 0.92. Without silica, both were about twice as far off as predicting no change. Against internal photoemission, the conduction edges of insulators other than silica lay 0.5 eV too low on silicon, on average, and 0.5 eV too high on germanium. Barriers for holes were 0.7 eV too high on average, and Al₂O₃'s and HfO₂'s on silicon 0.9 to 2.3 eV too high. Nine of the alloy channels weren't compared, SiGe among them. The channel's gap, which the barrier for electrons subtracts, is unchecked, as are the density, the permittivity and the bonds.", "properties": {}}, "caveats": ["The potential feels no long-range field, and it sets where the ions near the interface end up, and so the interface's dipole. Melting eight pairs again in r²SCAN moved their mean barriers by up to 0.7 eV, and the standard errors leave that out.", "A stack has a gap if r²SCAN gives it over 0.3 eV at its one k-point. The others are averaged in, and the mean is unsound if they are the majority.", "By our own rule, a cell is partly crystallised if its cations' strongest Bragg peak is over half a perfect crystal's. Glassy ones have 0.15 to 0.4 of it, and some lie between.", "The hybrid's gaps of these glasses can miss those of real films by about 2 eV either way. Silica's is 9.9 eV against a measured 8.9 (Afanas'ev and Stesmans, 2000)."], "this_stack": {"electron_barrier_ev": 1.317, "hole_barrier_ev": 3.373, "r2scan_gap_at_one_k_point_ev": 1.439}, "mean_of_all_stacks": {"electron_barrier_ev": 1.423, "hole_barrier_ev": 3.266, "percent_with_a_gap": 100.0}, "partly_crystallised": false, "strongest_bragg_peak_of_the_cations": 0.202, "mean_atom_of_the_channel_faces": {"bonds_to_insulator_anions": 2.375, "bonds_to_insulator_cations": 0.0, "bonds_along_the_face": 0.0, "share_with_under_four_bonds": 0.0}, "largest_force_left_ev_angstrom": 0.104, "quench_ps": 14.4, "structure_from_learned_potential": {"lattice_angstrom": [[11.782, 0.0, 0.0], [0.0, 11.782, 0.0], [0.0, 0.0, 34.207]], "sites_fractional": [["Ga", 0.0264, 0.0113, 0.42], ["In", 0.2384, 0.25, 0.4413], ["Ga", 0.9823, 0.4983, 0.4264], ["In", 0.2589, 0.7604, 0.4235], ["Ga", 0.4632, 0.9811, 0.4276], ["In", 0.7587, 0.266, 0.4242], ["Ga", 0.4629, 0.4882, 0.4376], ["In", 0.7994, 0.8112, 0.4371], ["As", 0.1146, 0.3729, 0.3888], ["As", 0.3794, 0.139, 0.3902], ["As", 0.1195, 0.8717, 0.38], ["As", 0.3973, 0.6285, 0.3875], ["As", 0.6002, 0.3813, 0.3909], ["As", 0.8892, 0.1304, 0.3842], ["As", 0.6178, 0.8766, 0.3921], ["As", 0.8815, 0.6443, 0.3902], ["Ga", 0.0039, 0.2545, 0.3432], ["In", 0.2565, 0.0092, 0.3441], ["Ga", 0.9994, 0.7476, 0.3422], ["In", 0.2527, 0.5018, 0.3469], ["Ga", 0.5005, 0.252, 0.3453], ["In", 0.7484, 0.0011, 0.3449], ["Ga", 0.5099, 0.7511, 0.3448], ["In", 0.7457, 0.5046, 0.3476], ["As", 0.1151, 0.125, 0.3014], ["As", 0.385, 0.375, 0.3014], ["As", 0.1151, 0.625, 0.3014], ["As", 0.385, 0.875, 0.3014], ["As", 0.6151, 0.125, 0.3014], ["As", 0.885, 0.375, 0.3014], ["As", 0.6151, 0.625, 0.3014], ["As", 0.885, 0.875, 0.3014], ["Ga", 0.0, 0.0, 0.2583], ["In", 0.25, 0.25, 0.2583], ["Ga", 0.0, 0.5, 0.2583], ["In", 0.25, 0.75, 0.2583], ["Ga", 0.5, 0.0, 0.2583], ["In", 0.75, 0.25, 0.2583], ["Ga", 0.5, 0.5, 0.2583], ["In", 0.75, 0.75, 0.2583], ["As", 0.1151, 0.375, 0.2153], ["As", 0.385, 0.125, 0.2153], ["As", 0.1151, 0.875, 0.2153], ["As", 0.385, 0.625, 0.2153], ["As", 0.6151, 0.375, 0.2153], ["As", 0.885, 0.125, 0.2153], ["As", 0.6151, 0.875, 0.2153], ["As", 0.885, 0.625, 0.2153], ["Ga", 0.0, 0.25, 0.1722], ["In", 0.25, 0.0, 0.1722], ["Ga", 0.0, 0.75, 0.1722], ["In", 0.25, 0.5, 0.1722], ["Ga", 0.5, 0.25, 0.1722], ["In", 0.75, 0.0, 0.1722], ["Ga", 0.5, 0.75, 0.1722], ["In", 0.75, 0.5, 0.1722], ["As", 0.1151, 0.125, 0.1292], ["As", 0.385, 0.375, 0.1292], ["As", 0.1151, 0.625, 0.1292], ["As", 0.385, 0.875, 0.1292], ["As", 0.6151, 0.125, 0.1292], ["As", 0.885, 0.375, 0.1292], ["As", 0.6151, 0.625, 0.1292], ["As", 0.885, 0.875, 0.1292], ["Ga", 0.9958, 0.0017, 0.0874], ["In", 0.2575, 0.245, 0.0861], ["Ga", 0.9941, 0.5035, 0.0891], ["In", 0.2499, 0.755, 0.0843], ["Ga", 0.5013, 0.0, 0.0841], ["In", 0.7441, 0.2559, 0.0843], ["Ga", 0.4972, 0.5019, 0.0871], ["In", 0.7495, 0.7537, 0.0865], ["As", 0.1273, 0.3932, 0.0523], ["As", 0.3899, 0.1322, 0.0365], ["As", 0.1162, 0.8909, 0.0434], ["As", 0.3941, 0.6292, 0.0426], ["As", 0.6035, 0.3876, 0.04], ["As", 0.8812, 0.1237, 0.0444], ["As", 0.6323, 0.8893, 0.0424], ["As", 0.8771, 0.6212, 0.0438], ["Ga", 0.0131, 0.2608, 0.0168], ["In", 0.2222, 0.0404, 0.9955], ["Ga", 0.0154, 0.7394, 0.0093], ["In", 0.2415, 0.5218, 0.0024], ["Ga", 0.4689, 0.2941, 0.9926], ["In", 0.7429, 0.028, 0.9903], ["Ga", 0.5212, 0.7529, 0.0039], ["In", 0.7169, 0.535, 0.9968], ["Nb", 0.1153, 0.1328, 0.7644], ["O", 0.7835, 0.3661, 0.8839], ["O", 0.1215, 0.4602, 0.957], ["O", 0.163, 0.6629, 0.7004], ["O", 0.2462, 0.0746, 0.7448], ["Nb", 0.7873, 0.1499, 0.5886], ["O", 0.4551, 0.9697, 0.8797], ["O", 0.2761, 0.8908, 0.8447], ["Hf", 0.6006, 0.958, 0.7482], ["O", 0.1244, 0.9572, 0.7898], ["Hf", 0.2146, 0.3135, 0.843], ["O", 0.9223, 0.9918, 0.9024], ["Nb", 0.0475, 0.0854, 0.9143], ["O", 0.5239, 0.8835, 0.6144], ["O", 0.9538, 0.1727, 0.4859], ["O", 0.5843, 0.0907, 0.7879], ["O", 0.9492, 0.5125, 0.9155], ["O", 0.1386, 0.1807, 0.8151], ["O", 0.0988, 0.968, 0.5154], ["O", 0.9072, 0.0798, 0.5633], ["Nb", 0.2055, 0.3334, 0.7046], ["O", 0.7663, 0.9812, 0.5044], ["Hf", 0.3033, 0.9471, 0.7815], ["Nb", 0.4453, 0.8147, 0.8546], ["O", 0.4571, 0.476, 0.8951], ["O", 0.3326, 0.6244, 0.5085], ["O", 0.863, 0.9069, 0.9728], ["O", 0.8776, 0.3687, 0.5392], ["O", 0.6852, 0.1845, 0.5502], ["O", 0.9103, 0.346, 0.9872], ["O", 0.4546, 0.836, 0.8014], ["O", 0.4917, 0.7912, 0.9164], ["O", 0.4343, 0.6025, 0.7669], ["O", 0.483, 0.5583, 0.5718], ["O", 0.152, 0.4336, 0.6651], ["Nb", 0.329, 0.614, 0.5619], ["O", 0.1231, 0.2005, 0.9811], ["O", 0.5952, 0.7861, 0.7401], ["Nb", 0.8255, 0.5252, 0.8835], ["O", 0.5561, 0.5447, 0.4776], ["O", 0.3328, 0.9073, 0.4503], ["O", 0.1371, 0.5877, 0.8708], ["O", 0.0704, 0.4008, 0.8296], ["O", 0.1009, 0.5559, 0.7687], ["O", 0.726, 0.0355, 0.6215], ["O", 0.2691, 0.611, 0.9287], ["Hf", 0.1185, 0.4719, 0.6038], ["O", 0.1884, 0.1932, 0.8986], ["O", 0.6591, 0.5542, 0.8886], ["O", 0.8964, 0.5646, 0.835], ["O", 0.2918, 0.1661, 0.5004], ["Nb", 0.4643, 0.9471, 0.9401], ["O", 0.0836, 0.2414, 0.7218], ["O", 0.1697, 0.5491, 0.5513], ["O", 0.1476, 0.3314, 0.4985], ["O", 0.0994, 0.9963, 0.9531], ["O", 0.9332, 0.8974, 0.8248], ["Nb", 0.0554, 0.5551, 0.8245], ["O", 0.3462, 0.9403, 0.535], ["O", 0.0301, 0.4992, 0.4783], ["O", 0.3309, 0.0402, 0.9345], ["O", 0.689, 0.1956, 0.473], ["Hf", 0.1962, 0.3174, 0.9442], ["O", 0.7713, 0.9306, 0.7619], ["O", 0.3275, 0.4229, 0.4555], ["O", 0.1299, 0.0144, 0.8723], ["O", 0.8133, 0.6873, 0.9021], ["O", 0.3779, 0.0664, 0.8148], ["Nb", 0.5228, 0.4803, 0.6182], ["Hf", 0.9412, 0.0235, 0.5076], ["Hf", 0.9679, 0.3402, 0.4942], ["O", 0.5493, 0.7607, 0.5323], ["O", 0.3485, 0.7578, 0.5786], ["Hf", 0.3014, 0.063, 0.872], ["O", 0.1382, 0.6622, 0.9876], ["O", 0.3209, 0.4646, 0.7141], ["O", 0.6197, 0.6717, 0.9675], ["Nb", 0.4438, 0.7491, 0.744], ["O", 0.6168, 0.005, 0.6936], ["O", 0.362, 0.2246, 0.8547], ["Nb", 0.2506, 0.2767, 0.5426], ["O", 0.5376, 0.2932, 0.9451], ["O", 0.2641, 0.7807, 0.7611], ["O", 0.0362, 0.7857, 0.8953], ["O", 0.9917, 0.8016, 0.7431], ["O", 0.5838, 0.2611, 0.8576], ["O", 0.9634, 0.073, 0.7563], ["O", 0.0943, 0.7222, 0.8112], ["O", 0.5845, 0.0242, 0.9588], ["O", 0.8254, 0.2864, 0.6112], ["O", 0.4318, 0.3534, 0.624], ["Nb", 0.8451, 0.3043, 0.9406], ["Hf", 0.8179, 0.4455, 0.5854], ["O", 0.6762, 0.4594, 0.6209], ["O", 0.7716, 0.1766, 0.9533], ["Nb", 0.4983, 0.1951, 0.8176], ["Hf", 0.2454, 0.0029, 0.4919], ["Nb", 0.9233, 0.9253, 0.7722], ["O", 0.1751, 0.6328, 0.45], ["O", 0.429, 0.9291, 0.7398], ["Hf", 0.0943, 0.8614, 0.8453], ["O", 0.5611, 0.0025, 0.5509], ["O", 0.3176, 0.1739, 0.5831], ["Hf", 0.2059, 0.5165, 0.4882], ["Hf", 0.3701, 0.4436, 0.7725], ["O", 0.1495, 0.0797, 0.4452], ["O", 0.7307, 0.4343, 0.9469], ["O", 0.473, 0.5631, 0.6589], ["O", 0.2951, 0.2388, 0.6751], ["Nb", 0.6435, 0.7191, 0.9075], ["O", 0.598, 0.7545, 0.8553], ["O", 0.1361, 0.3216, 0.5797], ["O", 0.74, 0.7127, 0.4835], ["O", 0.4196, 0.8609, 0.9831], ["Nb", 0.391, 0.191, 0.6305], ["O", 0.3374, 0.3972, 0.5412], ["O", 0.2638, 0.5668, 0.6175], ["O", 0.2454, 0.3273, 0.7622], ["O", 0.7248, 0.5551, 0.5482], ["O", 0.9581, 0.5117, 0.6057], ["O", 0.9786, 0.2387, 0.9173], ["O", 0.719, 0.858, 0.9171], ["Nb", 0.8856, 0.8403, 0.925], ["Nb", 0.3201, 0.5435, 0.8837], ["O", 0.302, 0.4601, 0.8258], ["Nb", 0.1229, 0.7088, 0.7504], ["O", 0.3652, 0.6785, 0.856], ["Hf", 0.3019, 0.5894, 0.6745], ["Nb", 0.4705, 0.8769, 0.5596], ["Nb", 0.6373, 0.6345, 0.5125], ["O", 0.4071, 0.0454, 0.6512], ["O", 0.5286, 0.0239, 0.4735], ["Nb", 0.5722, 0.0146, 0.6415], ["O", 0.2362, 0.3995, 0.8934], ["Hf", 0.0847, 0.6213, 0.9309], ["O", 0.8771, 0.3826, 0.4459], ["O", 0.9567, 0.7217, 0.9583], ["O", 0.4796, 0.3187, 0.7843], ["O", 0.5528, 0.1711, 0.6245], ["O", 0.928, 0.9293, 0.4546], ["O", 0.3846, 0.7251, 0.6952], ["Hf", 0.5984, 0.3796, 0.9022], ["O", 0.3284, 0.3575, 0.9777], ["Nb", 0.6451, 0.0785, 0.5052]]}, "structure_after_r2scan": {"lattice_angstrom": [[11.782, 0.0, 0.0], [0.0, 11.782, 0.0], [0.0, 0.0, 34.207]], "sites_fractional": [["Ga", 0.0374, 0.0052, 0.4194], ["In", 0.2379, 0.2433, 0.4401], ["Ga", 0.9782, 0.4883, 0.4261], ["In", 0.2591, 0.7513, 0.4234], ["Ga", 0.4626, 0.9751, 0.4258], ["In", 0.7608, 0.2564, 0.4228], ["Ga", 0.4645, 0.4752, 0.4364], ["In", 0.7942, 0.8154, 0.4427], ["As", 0.1136, 0.3681, 0.3884], ["As", 0.3809, 0.1365, 0.3899], ["As", 0.1244, 0.8645, 0.3787], ["As", 0.3986, 0.6207, 0.3877], ["As", 0.6026, 0.3742, 0.3899], ["As", 0.8949, 0.1229, 0.3842], ["As", 0.6181, 0.8698, 0.3927], ["As", 0.8785, 0.6438, 0.3928], ["Ga", 0.0025, 0.2519, 0.3426], ["In", 0.2566, 0.0082, 0.3437], ["Ga", 0.995, 0.7436, 0.3429], ["In", 0.2506, 0.4993, 0.3465], ["Ga", 0.5001, 0.2496, 0.3443], ["In", 0.7471, 0.9977, 0.3455], ["Ga", 0.5072, 0.7488, 0.3449], ["In", 0.7474, 0.5055, 0.3482], ["As", 0.1151, 0.125, 0.3014], ["As", 0.385, 0.375, 0.3014], ["As", 0.1151, 0.625, 0.3014], ["As", 0.385, 0.875, 0.3014], ["As", 0.6151, 0.125, 0.3014], ["As", 0.885, 0.375, 0.3014], ["As", 0.6151, 0.625, 0.3014], ["As", 0.885, 0.875, 0.3014], ["Ga", 0.0, 0.0, 0.2583], ["In", 0.25, 0.25, 0.2583], ["Ga", 0.0, 0.5, 0.2583], ["In", 0.25, 0.75, 0.2583], ["Ga", 0.5, 0.0, 0.2583], ["In", 0.75, 0.25, 0.2583], ["Ga", 0.5, 0.5, 0.2583], ["In", 0.75, 0.75, 0.2583], ["As", 0.1151, 0.375, 0.2153], ["As", 0.385, 0.125, 0.2153], ["As", 0.1151, 0.875, 0.2153], ["As", 0.385, 0.625, 0.2153], ["As", 0.6151, 0.375, 0.2153], ["As", 0.885, 0.125, 0.2153], ["As", 0.6151, 0.875, 0.2153], ["As", 0.885, 0.625, 0.2153], ["Ga", 0.0, 0.25, 0.1722], ["In", 0.25, 0.0, 0.1722], ["Ga", 0.0, 0.75, 0.1722], ["In", 0.25, 0.5, 0.1722], ["Ga", 0.5, 0.25, 0.1722], ["In", 0.75, 0.0, 0.1722], ["Ga", 0.5, 0.75, 0.1722], ["In", 0.75, 0.5, 0.1722], ["As", 0.1151, 0.125, 0.1292], ["As", 0.385, 0.375, 0.1292], ["As", 0.1151, 0.625, 0.1292], ["As", 0.385, 0.875, 0.1292], ["As", 0.6151, 0.125, 0.1292], ["As", 0.885, 0.375, 0.1292], ["As", 0.6151, 0.625, 0.1292], ["As", 0.885, 0.875, 0.1292], ["Ga", 0.998, 0.9982, 0.0865], ["In", 0.2572, 0.2449, 0.0859], ["Ga", 0.9958, 0.5016, 0.0887], ["In", 0.251, 0.7526, 0.0839], ["Ga", 0.5007, 0.9991, 0.0838], ["In", 0.747, 0.2522, 0.084], ["Ga", 0.4989, 0.4988, 0.0867], ["In", 0.7517, 0.7512, 0.0863], ["As", 0.1272, 0.3917, 0.051], ["As", 0.384, 0.1251, 0.0361], ["As", 0.1151, 0.8833, 0.0414], ["As", 0.3904, 0.6207, 0.0422], ["As", 0.6001, 0.3782, 0.0399], ["As", 0.8807, 0.1172, 0.0434], ["As", 0.6294, 0.884, 0.0424], ["As", 0.8746, 0.614, 0.0431], ["Ga", 0.0133, 0.2563, 0.0166], ["In", 0.2164, 0.0343, 0.9933], ["Ga", 0.013, 0.7295, 0.0079], ["In", 0.2428, 0.5121, 0.9983], ["Ga", 0.4613, 0.2834, 0.993], ["In", 0.7376, 0.0191, 0.99], ["Ga", 0.5195, 0.7425, 0.0049], ["In", 0.7142, 0.5237, 0.9967], ["Nb", 0.0989, 0.1028, 0.7661], ["O", 0.7745, 0.3521, 0.8834], ["O", 0.1132, 0.4436, 0.9544], ["O", 0.1643, 0.6358, 0.7011], ["O", 0.2347, 0.0567, 0.7459], ["Nb", 0.7692, 0.1159, 0.5865], ["O", 0.4447, 0.9545, 0.8794], ["O", 0.2698, 0.8727, 0.8431], ["Hf", 0.5933, 0.9413, 0.7508], ["O", 0.1134, 0.9359, 0.7897], ["Hf", 0.2107, 0.3037, 0.8324], ["O", 0.9177, 0.9695, 0.8983], ["Nb", 0.0374, 0.0718, 0.9121], ["O", 0.5187, 0.8662, 0.6146], ["O", 0.96, 0.1544, 0.4855], ["O", 0.5781, 0.0751, 0.7893], ["O", 0.9381, 0.4955, 0.9151], ["O", 0.1233, 0.162, 0.8151], ["O", 0.1051, 0.9579, 0.5157], ["O", 0.8834, 0.0436, 0.5594], ["Nb", 0.1934, 0.3118, 0.7063], ["O", 0.767, 0.9496, 0.4912], ["Hf", 0.2959, 0.9298, 0.7819], ["Nb", 0.4377, 0.798, 0.8545], ["O", 0.4495, 0.4555, 0.8937], ["O", 0.349, 0.5898, 0.5128], ["O", 0.8556, 0.8972, 0.9706], ["O", 0.8868, 0.3482, 0.538], ["O", 0.6658, 0.1513, 0.5477], ["O", 0.9071, 0.3372, 0.9865], ["O", 0.4515, 0.819, 0.8006], ["O", 0.4834, 0.7765, 0.9154], ["O", 0.4238, 0.589, 0.7607], ["O", 0.4856, 0.5223, 0.5812], ["O", 0.1318, 0.3929, 0.6651], ["Nb", 0.3357, 0.5807, 0.5655], ["O", 0.1263, 0.1967, 0.9826], ["O", 0.5871, 0.7707, 0.7371], ["Nb", 0.8164, 0.511, 0.8826], ["O", 0.5627, 0.5212, 0.4762], ["O", 0.3363, 0.8979, 0.449], ["O", 0.1294, 0.57, 0.8705], ["O", 0.0615, 0.3864, 0.8282], ["O", 0.0878, 0.5381, 0.7679], ["O", 0.72, 0.0076, 0.6235], ["O", 0.2638, 0.5855, 0.9289], ["Hf", 0.1159, 0.4467, 0.6052], ["O", 0.1829, 0.1666, 0.9019], ["O", 0.6504, 0.5389, 0.8883], ["O", 0.8885, 0.5514, 0.834], ["O", 0.2998, 0.1462, 0.5053], ["Nb", 0.4583, 0.9321, 0.94], ["O", 0.0751, 0.2221, 0.727], ["O", 0.1744, 0.5264, 0.5535], ["O", 0.1549, 0.3135, 0.4991], ["O", 0.0827, 0.9918, 0.9535], ["O", 0.9257, 0.8658, 0.8244], ["Nb", 0.0467, 0.5408, 0.8242], ["O", 0.3561, 0.9142, 0.5344], ["O", 0.0379, 0.4824, 0.4765], ["O", 0.3221, 0.0217, 0.9355], ["O", 0.701, 0.1715, 0.4706], ["Hf", 0.1926, 0.304, 0.9415], ["O", 0.7594, 0.8997, 0.7648], ["O", 0.3275, 0.4128, 0.455], ["O", 0.124, 0.9951, 0.8709], ["O", 0.8055, 0.6705, 0.9017], ["O", 0.3702, 0.0503, 0.8142], ["Nb", 0.5325, 0.4521, 0.6269], ["Hf", 0.9466, 0.0035, 0.5051], ["Hf", 0.9753, 0.3226, 0.4927], ["O", 0.549, 0.7171, 0.535], ["O", 0.3535, 0.7257, 0.5805], ["Hf", 0.292, 0.0487, 0.8725], ["O", 0.133, 0.65, 0.9853], ["O", 0.309, 0.4387, 0.7139], ["O", 0.6138, 0.6604, 0.9669], ["Nb", 0.4361, 0.7387, 0.7408], ["O", 0.6168, 0.9917, 0.6971], ["O", 0.3484, 0.2096, 0.8529], ["Nb", 0.2522, 0.255, 0.5449], ["O", 0.5316, 0.2782, 0.9456], ["O", 0.2582, 0.7666, 0.7585], ["O", 0.0314, 0.7644, 0.8946], ["O", 0.9843, 0.7771, 0.7419], ["O", 0.5736, 0.2412, 0.8588], ["O", 0.947, 0.0441, 0.7561], ["O", 0.0978, 0.7031, 0.8104], ["O", 0.5798, 0.009, 0.9571], ["O", 0.8151, 0.2525, 0.6064], ["O", 0.442, 0.3234, 0.6342], ["Nb", 0.8409, 0.2944, 0.9405], ["Hf", 0.8187, 0.4173, 0.5846], ["O", 0.6862, 0.4359, 0.6248], ["O", 0.7671, 0.1667, 0.9531], ["Nb", 0.4902, 0.1792, 0.8182], ["Hf", 0.2535, 0.9885, 0.4925], ["Nb", 0.9118, 0.896, 0.7722], ["O", 0.1849, 0.6386, 0.4593], ["O", 0.4223, 0.916, 0.74], ["Hf", 0.0877, 0.8416, 0.8457], ["O", 0.5861, 0.9454, 0.5442], ["O", 0.31, 0.1533, 0.5886], ["Hf", 0.2102, 0.5047, 0.4895], ["Hf", 0.3703, 0.4295, 0.7712], ["O", 0.1601, 0.0726, 0.4461], ["O", 0.7232, 0.4203, 0.947], ["O", 0.4822, 0.537, 0.6676], ["O", 0.2852, 0.2143, 0.6792], ["Nb", 0.6356, 0.7031, 0.9075], ["O", 0.5901, 0.7374, 0.8549], ["O", 0.1312, 0.2993, 0.5799], ["O", 0.7457, 0.6922, 0.4844], ["O", 0.4164, 0.8463, 0.9829], ["Nb", 0.3861, 0.1675, 0.6349], ["O", 0.3435, 0.3721, 0.5465], ["O", 0.2637, 0.5363, 0.622], ["O", 0.2398, 0.316, 0.7687], ["O", 0.7257, 0.5228, 0.5483], ["O", 0.956, 0.4862, 0.6055], ["O", 0.9721, 0.2237, 0.9162], ["O", 0.7116, 0.8418, 0.9156], ["Nb", 0.878, 0.8255, 0.9241], ["Nb", 0.3122, 0.5223, 0.8827], ["O", 0.3, 0.4573, 0.823], ["Nb", 0.118, 0.6888, 0.7496], ["O", 0.3568, 0.6634, 0.8572], ["Hf", 0.3098, 0.5725, 0.6765], ["Nb", 0.4766, 0.8456, 0.5594], ["Nb", 0.6449, 0.607, 0.5116], ["O", 0.4061, 0.0251, 0.6578], ["O", 0.5168, 0.0248, 0.4733], ["Nb", 0.5672, 0.9904, 0.6449], ["O", 0.2273, 0.3775, 0.8874], ["Hf", 0.075, 0.6042, 0.9302], ["O", 0.8795, 0.3698, 0.4459], ["O", 0.9481, 0.7068, 0.9576], ["O", 0.477, 0.3039, 0.7844], ["O", 0.5468, 0.1386, 0.6226], ["O", 0.9464, 0.9149, 0.4529], ["O", 0.3798, 0.72, 0.6907], ["Hf", 0.592, 0.3625, 0.9027], ["O", 0.3253, 0.3509, 0.9744], ["Nb", 0.6486, 0.0539, 0.5005]]}, "definitions": "The barrier for holes is the channel's valence edge less the insulator's, and that for electrons is the insulator's conduction edge less the channel's. By our own rule, the glass's valence edge passes over one filled level for every 20 anions, which in oxides usually puts it 0.2 to 0.7 eV under the highest, and with nitrogen can put it further. Its conduction edge passes over up to as many empty levels that are spread over fewer than ten atoms.", "run_times": ["r²SCAN and HSE06 on the channel's crystal in our DFT code (8 atoms): 279 s on 16 vCPUs (AMD EPYC).", "melt, quench and vibrations of the glass with PET-MAD, 6 runs (99 atoms): 2,102 to 2,988 s each on 4 vCPUs (AMD EPYC).", "r²SCAN relaxation of the glass in our DFT code, 6 runs (99 atoms): 211 to 707 s each on 16 vCPUs (AMD EPYC, Intel Xeon).", "levels of the glass in our DFT code, once with HSE06 and twice with dielectric-dependent PBE0, 6 runs (99 atoms): 361 to 695 s each on 16 vCPUs (AMD EPYC, Intel Xeon).", "melt and quench of the insulator on the channel with PET-MAD, 10 runs (232 atoms): 869 to 1,632 s each on 16 vCPUs (AMD EPYC).", "r²SCAN relaxation of the stack in our DFT code, 10 runs (232 atoms): 339 to 952 s each on 16 vCPUs (AMD EPYC, Intel Xeon)."]}